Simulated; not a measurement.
{"formula": "LiCuNb2O6", "space_group": "R3", "property": "refractive index and optical absorption", "method": {"name": "r²SCAN by independent particles, moved to HSE06's gap, without excitons, local fields, phonons or spin–orbit coupling", "program": "dft", "known_error": "In our tests on 54 crystals with direct gaps over 1.2 eV, it missed the refractive index measured below the gap by 3% on average, while Abbe numbers were about a quarter too high, and absorption near the edge was often only half the measured."}, "notes": ["The onsets share the error of HSE06's gap. In our tests on 25 oxides of early transition metals to which it gave 2 to 4 eV, HSE06 missed the measured gap, mostly an edge of absorption, by 0.4 eV on average, and was usually too wide.", "Coordinates of k are in the reciprocal axes of the conventional cell.", "The remaining notes are on the crystal's structure and ground state.", "r²SCAN binds monovalent Cu in oxides too weakly against divalent Cu and the metal, by about 0.1 eV for each Cu atom in our test against measurement. So it makes Cu₂O unstable against CuO and Cu, though the real one is stable.", "r²SCAN puts Cu's and Ag's filled d levels too high, so such a compound's gap is typically 0.8 to 1.5 eV too narrow, and can close."], "structure": {"cell": {"a": 5.174, "c": 14.036}, "sites": [["Li", "3a", 0, 0, 0], ["Cu", "3a", 0, 0, 0.4569], ["Nb", "3a", 0, 0, 0.2184], ["Nb", "3a", 0, 0, 0.7124], ["O", "9b", 0.0388, 0.3358, 0.2836], ["O", "9b", 0.0545, 0.7105, 0.7806]], "relaxed_in": "r²SCAN", "starting_structure": "a calculated one from the Alexandria database"}, "values": {"refractive_index_at_long_wavelengths": 2.44, "electronic_permittivity": 5.97, "refractive_index_at_589_nm": 2.71, "refractive_index_at_589_nm_by_polarisation": {"across c": 2.79, "along c": 2.55}, "birefringence_at_long_wavelengths": 0.168, "birefringence_at_589_nm": 0.243, "abbe_number": null, "onset_of_direct_absorption_at_1_per_μm_eV": 2.42, "onset_above_band_gap_eV": 0.02, "onset_of_direct_absorption_at_10_per_μm_eV": 2.61, "direct_absorption_at_589_nm_per_μm": 0, "efficiency_of_an_ideal_solar_cell_0.5_μm_thick_by_direct_absorption_percent": 13.7}, "ground_state": {"method": "r²SCAN", "program": "dft", "energy_above_hull_meV_per_atom": 51, "magnetic_order": "none"}, "notes_on_the_results": {"notes": ["Every transition is moved up by 1.14 eV, which makes the least direct gap 2.42 eV, as in HSE06. That is also its band gap, to within 0.02 eV.", "The transition across r²SCAN's least direct gap, at a point near k = (0.1, 0.43, 1.05), is weak: its Kane energy 2|p|²/m is 0.03 eV, as a mean over polarisations (0.05 across c and 0.00 along c). No transition at that point up to 3.0 eV higher has a mean Kane energy of 1 eV.", "The polarisations' onsets lie close together: their spread, from where one reaches 1 per μm to where all do, is 0.07 eV.", "Up to 9 eV, the mean ε₂, smoothed by 0.1 eV, has peaks of 4.8 at 3.4 eV and 8.6 at 7.0 eV.", "The mean index rises by 0.5620 from 656 to 486 nm, for an Abbe number of 3.1, which doesn't count, since the crystal absorbs at or near those wavelengths.", "Sunlight (AM1.5G) offers 7.5 mA/cm² above the band gap of 2.40 eV, of which a film 500 nm thick on a mirror, with no reflection at its front, absorbs 7.1. With only the radiative loss of a perfect absorber with that gap, a film's efficiency would be 13.7%."]}, "run_times": {"this_property": ["HSE06 single point with band energies (10 atoms, 196 k-points, bands at 6 k-points): 62 s on 16 vCPUs (Intel Xeon).", "r²SCAN single point with independent-particle optics (10 atoms, 196 k-points, 79 bands, k·p interpolation between the k-points): 47 s on 4 vCPUs (Intel Xeon).", "r²SCAN single point with independent-particle optics (10 atoms, 196 k-points, 1 k-point for the optics, 23 empty bands): 25 s on 4 vCPUs (Intel Xeon).", "Together these used 21 vCPU-minutes."]}}